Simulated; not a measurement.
{"formula": "YPt6Cu", "space_group": "P4/mmm", "property": "Bader charges", "method": {"name": "r²SCAN, with Bader's analysis of the density", "program": "our DFT code", "known_error": "In our tests on over 100 crystals, our DFT code's and VASP's mean charges of an element differed by 0.01 e in the median, and by about 0.3 e at most, in perchlorates, where our DFT code's match a calculation with all the electrons."}, "notes": ["Sites are numbered by element in the order of the structure's list, and are given only where an element's atoms differ by 0.05 e or more.", "A Bader charge is not an oxidation state: in a salt it's usually smaller, and in an alloy it also counts how the atoms share the space.", "Our own script averages the atoms' charges, and gives any maximum of the density on a bond between two like atoms of a non-metal or metalloid to those atoms.", "Electrons between the atoms, as in an electride, count as an atom's unless the density has a maximum there.", "The values leave out spin–orbit coupling."], "values": {"mean_charges_e": {"Y": 1.8, "Pt": -0.38, "Cu": 0.49}, "charges_of_unlike_sites_e": {"Pt1": -0.63, "Pt2": -0.15, "Pt3": -0.38}, "mean_basin_volumes_Å3": {"Y": 11.9, "Pt": 17.4, "Cu": 10.2}}, "structure": {"cell": {"a": 3.993, "c": 7.952}, "sites": [["Y", "1a", 0, 0, 0], ["Pt", "1c", 0.5, 0.5, 0], ["Pt", "1d", 0.5, 0.5, 0.5], ["Pt", "4i", 0, 0.5, 0.2671], ["Cu", "1b", 0, 0, 0.5]], "relaxed_in": "r²SCAN", "starting_structure": "a calculated one from the Alexandria database"}, "ground_state": {"method": "r²SCAN", "program": "our DFT code", "energy_above_hull_meV_per_atom": 35, "magnetic_order": "none"}, "run_times": {"this_property": ["Our DFT code, r²SCAN single point with Bader charges (8 atoms, 810 k-points): 26 s on 4 vCPUs (AMD EPYC)."]}}